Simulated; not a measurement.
{"formula": "KHoP4O12", "space_group": "C2/c", "property": "effective masses", "method": {"name": "r²SCAN without spin–orbit coupling or phonons, as the bare bands' conductivity masses, averaged over each edge's carriers at 300 K", "program": "Our DFT code and BoltzTraP2 26.3.1"}, "notes": ["A carrier's mass is the harmonic mean over directions.", "The distance to the next band is the least at one k-point, among the states within 0.1 eV of the edge.", "Real 4f levels, which are left out, can lie within the gap, and then take the place of a band edge.", "Values are capped at 50 mₑ. A heavier mass is only rough, and the interpolation's noise can make it far too light.", "The remaining notes are on the crystal's structure and ground state.", "Ho is calculated as trivalent, with its 4f electrons held in the core, so their moment and levels are left out. Its PAW file is pslibrary's, regenerated with an added f projector that was set by agreement with VASP.", "The gap in r²SCAN is usually too narrow, but the 4f levels that are left out, above all Pr's and Tb's, can really lie inside a wide gap, and make the real one narrower still."], "caution": "Some of these results are doubtful; see the notes after them.", "values": {"electron_mass_mₑ": 0.52, "electron_masses_by_direction_mₑ": {"along b": 0.5, "at 18° from a": 0.52, "at 18° from the normal to the ab plane": 0.56}, "electron_density_of_states_mass_mₑ": 0.52, "effective_density_of_conduction_states_at_300_K_per_cm3": 9.3e+18, "conduction_bottom_at": "Γ", "distance_to_the_next_conduction_band_eV": 0.71, "hole_mass_mₑ": 9.0, "hole_masses_by_direction_mₑ": {"at 4° from c": 3.6, "at 4° from the normal to the bc plane": 28, "along b": "over 50"}, "hole_density_of_states_mass_mₑ": 11, "effective_density_of_valence_states_at_300_K_per_cm3": 9.6e+20, "valence_top_at": "Γ", "distance_to_the_next_valence_band_eV": 0.01}, "structure": {"cell": {"a": 7.796, "b": 12.299, "c": 10.398, "beta": 111.1}, "sites": [["K", "4e", 0, 0.1837, 0.25], ["Ho", "4e", 0, 0.8809, 0.25], ["P", "8f", 0.0427, 0.3282, 0.9972], ["P", "8f", 0.2198, 0.4766, 0.4395], ["O", "8f", 0.0561, 0.2414, 0.6018], ["O", "8f", 0.0676, 0.429, 0.91], ["O", "8f", 0.0995, 0.3702, 0.4334], ["O", "8f", 0.1444, 0.01, 0.4176], ["O", "8f", 0.2135, 0.3003, 0.1149], ["O", "8f", 0.2195, 0.0289, 0.6796]], "relaxed_in": "r²SCAN", "starting_structure": "a calculated one from the Materials Project"}, "ground_state": {"method": "r²SCAN", "program": "our DFT code", "energy_above_hull_meV_per_atom": 0, "magnetic_order_without_4f_moments": "none"}, "notes_on_the_results": {"notes": ["Holes, whose edge lies at Γ: 3.58 mₑ at 4° from c, 27.6 at 4° from the normal to the bc plane and 60 along b, with a harmonic mean of 9.03. Their density-of-states mass, with all bands and valleys, is 11.3 mₑ. At the edge's own wavevector, the next band lies 0.16 eV lower. Among the states within 0.1 eV of the edge, that vertical distance falls to about 0.01 eV."], "on_the_method": {"known_error": "We have no test on bands as narrow as its holes', whose masses depend strongly on the functional, and whose real carriers often hop as small polarons."}}, "run_times": {"this_property": ["Our DFT code, r²SCAN single point with band energies, 5 runs (36 atoms, 24 k-points): from 14 s (bands at 42 k-points) to 78 s (bands at 320 k-points) on 16 vCPUs (AMD EPYC), summing to 3.8 min.", "BoltzTraP2, band interpolation and Boltzmann transport (36 atoms, 6 bands, 479 irreducible k-points): 5 s on 4 vCPUs (AMD EPYC).", "Together these used 61 vCPU-minutes."]}}